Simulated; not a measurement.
{"kind": "a ferroelectric domain wall's energy and its barrier to moving", "material": "Hf₀.₅Zr₀.₅O₂ (ordered, in planes that alternate along c)", "phase": "the polar orthorhombic phase (Pca2₁), with its long axis a, its polar and spacer layers of oxygen stacked along b, and its polar axis c. Its non-polar parent is taken as the cubic fluorite", "condition": "a bulk crystal strained across its polar axis, by −3% in both directions, with c relaxed, as in a film", "wall": "180° wall on (010), with the tetragonal pattern kept and the polar layers shifted by half a cell", "domains": "B is A under the operation (a,−b,−c) about a cation's site of the cubic fluorite. The tetragonal pattern is the oxygen columns' alternating shift along a.", "route": "As the wall moves, each oxygen stays within its own tetrahedron of cations.", "method": "Plane-wave PAW DFT at 0 K, with no applied field and no zero-point energy, in our DFT code, whose builds are named with the runs below. The main method is r²SCAN+rVV10, on whose forces the structures were relaxed. The periodic cell has 132 sites and two walls, and is 54 Å long. Its first two vectors are the single domain's, and its third was free, under that domain's own stress, so that the energies are enthalpies. The two domains were joined at a plane and relaxed, from 1 start. The learned potential PET-MAD then relaxed 15 shaken or shifted copies of one wall, and DFT tried 2 of the other forms that it found. The step is a climbing elastic band of 12 images, on which one wall moves by 4.89 Å to its next like place, everywhere at once. PET-MAD relaxed 6 starting paths, and DFT 1 of them, with steps that the potential proposed. For those starts and steps, a rough term for long-range electric fields was added to the potential. All that was done again in r²SCAN and PBEsol, each from its own relaxed crystal. The values in LDA and HSE06 are single points on the main method's structures, stretched to each one's own lattice, which tend to agree better than separate relaxations would. Our DFT code's energies are on a 4×4×1 k-mesh through Γ, where the relaxations had it shifted, at a cutoff of 540 eV (510 in HSE06). Its search for lower electronic states was on for each of those points, which were closed shells, without spin. A real wall moves far more easily, by small nuclei and with the help of heat.", "numerical_checks": "In a few early wurtzites and PbTiO₃, VASP's wall energies and barriers on the same structures lay within 3% of these. In 19 walls a search three times as wide changed no energy by over 0.1%, and lowered no barrier by over 3.4 mJ/m² (7%). In short cells of 17 wurtzites and PbTiO₃ the RPA's wall energies lay 3 to 14% over r²SCAN's, and its barriers within 9%. In AgI, CuI and CuBr its energies were 25 to 290% higher, and its barriers up to 41%. In nine fluorites its energies lay within 3%, but for the Pbca wall's, which were about 10 mJ/m² (35 to 71%) lower, and its barriers were up to 54% higher. In longer cells GaN's values moved by under 1%, and the energy and barrier of PbTiO₃'s 90° wall by 1.5 and 11%.", "series": ["The 180° wall on (010), with the tetragonal pattern kept and the polar layers shifted by half a cell, moving so that each oxygen stays within its own tetrahedron of cations, in bulk Hf₀.₅Zr₀.₅O₂ (ordered, in planes that alternate along c) that is strained across its polar axis, changing the biaxial strain"], "lab_check": "No measured wall energy, barrier or binding energy was found for HfO₂ or ZrO₂, so these values are unchecked. Of the first twelve 180° walls calculated in Hf₀.₅Zr₀.₅O₂, the main method's lowest is the one that is locally Pbca, which is the one that has been imaged (PMC8814215). That is a weak test, since earlier calculations agree. A preprint's line scans find more La at two of HfO₂'s walls than in the domains (arXiv:2603.15041), and our mark, set beforehand, was that La paired with a vacancy binds by over 0.05 eV at more than half of the walls. It does so at four of the six that were calculated, one of them by only 0.07 eV, and the other two give no binding, since the vacancy hops. That too is weak, as it tests only a sign, and our rule for telling a hop was settled after those runs.", "wall_energy_mJ_per_m2": {"r²SCAN+rVV10": 404.8, "r²SCAN": 390.5, "PBEsol": 369.5, "LDA": 366.2, "HSE06": 367.3}, "barrier_to_one_step_mJ_per_m2": {"r²SCAN+rVV10": 62.2, "r²SCAN": 73.8, "PBEsol": 54.0, "LDA": 23.4, "HSE06": 59.5}, "agreement": "The methods agree on the sign of the wall's energy, and span 10% of the largest value. The methods agree on the sign of the barrier, and span 68% of the largest value.", "frame": "The wall lies in the xy plane, with the domain A above it and B below, and a step moves it upwards, so that B grows. From the non-polar parent, A's cations are shifted against its anions towards +x, and B's towards −x, and at a 90° wall both towards +z as well. A row is a line of atoms along x.", "in_r²SCAN+rVV10": {"single_domain": {"lattice_Å": {"a": 5.093, "b": 4.888, "c": 5.169}, "tensile_stress_GPa": {"a": -16.6, "b": -15.1, "c": 0.0}, "change_of_polarisation_as_the_wall_passes_by_Berry_phases_µC_per_cm2": 127.5}, "expansion_across_the_wall_pm": 10, "offset_of_A's_cation_lattice_from_B's_along_x_and_y_pm": [0, 0], "rows_across_the_wall": {"columns": "element, height above the wall (Å), shift along x (Å) from the middle of its four cations in the cubic parent", "rows": ["O -8.5 0.604", "O -8.5 0.612", "O -6.1 0.009", "O -6.1 0.006", "O -3.7 0.453", "O -3.7 0.552", "O -1.2 0.075", "O -1.2 -0.046", "O 1.2 -0.074", "O 1.2 0.046", "O 3.7 -0.453", "O 3.7 -0.553", "O 6.1 -0.009", "O 6.1 -0.006", "O 8.6 -0.606", "O 8.6 -0.614"]}, "bonds_and_charges": {"about": "An ion's neighbours are the counter-ions within 1.27 times the mean of its three shortest bonds.", "in_a_domain": {"Hf": {"ions_by_number_of_neighbours": {"7": 2}, "shortest_mean_longest_bond_Å": [2.003, 2.118, 2.189], "least_and_most_Bader_charge": [2.72, 2.72]}, "Zr": {"ions_by_number_of_neighbours": {"7": 2}, "shortest_mean_longest_bond_Å": [2.004, 2.134, 2.205], "least_and_most_Bader_charge": [2.68, 2.68]}, "O": {"least_and_most_Bader_charge": [-1.36, -1.34]}}, "within_2.9_Å_of_the_wall": {"Hf": {"ions_by_number_of_neighbours": {"7": 2, "8": 1}, "shortest_mean_longest_bond_Å": [2.011, 2.151, 2.348], "least_and_most_Bader_charge": [2.73, 2.73]}, "Zr": {"ions_by_number_of_neighbours": {"7": 2, "8": 1}, "shortest_mean_longest_bond_Å": [2.007, 2.167, 2.353], "least_and_most_Bader_charge": [2.69, 2.69]}, "O": {"least_and_most_Bader_charge": [-1.37, -1.34]}}, "the_same_at_the_top_of_the_step": {"Hf": {"ions_by_number_of_neighbours": {"7": 1, "8": 2}, "shortest_mean_longest_bond_Å": [2.017, 2.18, 2.503], "least_and_most_Bader_charge": [2.72, 2.75]}, "Zr": {"ions_by_number_of_neighbours": {"8": 3}, "shortest_mean_longest_bond_Å": [2.007, 2.207, 2.59], "least_and_most_Bader_charge": [2.69, 2.71]}, "O": {"least_and_most_Bader_charge": [-1.37, -1.33]}}}, "step": {"wall's_area_in_the_cell_Å2": 26.3, "images'_energies_meV": [0, 12, 39, 69, 91, 101, 102, 102, 99, 84, 59, 28, 5, 0], "share_of_the_step's_dipole_by_formal_charges": [0.0, 0.07, 0.13, 0.21, 0.29, 0.41, 0.48, 0.56, 0.65, 0.74, 0.83, 0.9, 0.97, 1.0], "furthest_move": "O, by 0.84 Å", "order": "The cell's 4 moving rows go one after another.", "field_that_would_tilt_every_image_below_the_start_to_first_order_MV_per_cm": 3.3}}, "in_r²SCAN": {"lattice_Å": {"a": 5.108, "b": 4.899, "c": 5.181}, "tensile_stress_GPa": {"a": -16.1, "b": -15.0, "c": 0.0}, "change_of_polarisation_as_the_wall_passes_by_Berry_phases_µC_per_cm2": 124.7}, "in_PBEsol": {"lattice_Å": {"a": 5.085, "b": 4.883, "c": 5.165}, "tensile_stress_GPa": {"a": -15.9, "b": -14.5, "c": 0.0}, "change_of_polarisation_as_the_wall_passes_by_Berry_phases_µC_per_cm2": 127.9}, "band_edges": {"about": "On the k-mesh, with the potentials lined up in the middles of the domains.", "r²SCAN+rVV10": {"gap_of_a_single_domain_eV": 4.492, "gap_of_the_cell_with_walls_eV": 4.408, "shifts_of_its_valence_and_conduction_edges_eV": [0.09, 0.0]}, "HSE06": {"gap_of_a_single_domain_eV": 5.618, "gap_of_the_cell_with_walls_eV": 5.524, "shifts_of_its_valence_and_conduction_edges_eV": [0.1, 0.0]}}, "structure_in_r²SCAN+rVV10": {"about": "The atoms within 5.5 Å of the plane where the domains were joined, in Å.", "cell": [[5.169, 0.0, 0.0], [0.0, 5.093, 0.0], [0.0, 0.001, 53.966]], "atoms": ["Hf -0.010 0.155 -5.017", "Zr 2.577 2.389 -5.006", "O 1.776 0.689 -4.009", "O 4.368 1.795 -3.972", "O 1.875 3.218 -3.352", "O 4.467 4.360 -3.382", "Hf 0.071 2.664 -2.382", "Zr 2.668 -0.109 -2.397", "O 1.397 1.412 -1.292", "O 3.998 1.142 -1.286", "O 1.276 4.036 -1.169", "O 3.877 3.620 -1.157", "Hf -0.001 0.046 0.010", "Zr 2.584 2.503 0.010", "O 1.170 1.142 1.306", "O 3.770 1.411 1.311", "O 1.289 3.620 1.177", "O 3.890 4.035 1.189", "Hf -0.074 2.664 2.402", "Zr 2.499 -0.109 2.417", "O 0.799 1.796 3.992", "O 3.390 0.690 4.028", "O 0.699 4.361 3.401", "O 3.291 3.218 3.371", "Hf 0.007 0.156 5.037", "Zr 2.590 2.390 5.026"]}, "run_times": ["r²SCAN+rVV10 relaxation of the unit cell in our DFT code, with starts or steps proposed by the learned potential PET-MAD, and its Berry phases, 2 runs (12 atoms): 55 to 87 s each on 8 vCPUs (AMD EPYC).", "r²SCAN+rVV10 relaxations and elastic bands of a clean wall in our DFT code, with starts or steps proposed by the learned potential PET-MAD and a rough term for long-range fields (132 atoms): 5,431 s on 16 vCPUs (AMD EPYC).", "r²SCAN+rVV10 elastic band in our DFT code, repeated with more images, with starts or steps proposed by the learned potential PET-MAD, 2 runs (132 atoms): 2,916 to 3,974 s each on 16 vCPUs (AMD EPYC, Intel Xeon).", "r²SCAN+rVV10 single points in our DFT code, with a search for lower electronic states (132 atoms): 778 s on 16 vCPUs (AMD EPYC).", "LDA relaxation of the unit cell in our DFT code, with starts or steps proposed by the learned potential PET-MAD, and its Berry phases, 2 runs (12 atoms): 55 to 130 s each on 8 vCPUs (AMD EPYC).", "LDA single points in our DFT code, with a search for lower electronic states (132 atoms): 287 s on 16 vCPUs (Intel Xeon).", "HSE06 relaxation of the unit cell in our DFT code, with starts or steps proposed by the learned potential PET-MAD, 2 runs (12 atoms): 60 to 137 s each on 8 vCPUs (AMD EPYC).", "HSE06 single points in our DFT code, with a search for lower electronic states (132 atoms): 136 s on one H100.", "r²SCAN relaxation of the unit cell in our DFT code, with starts or steps proposed by the learned potential PET-MAD, and its Berry phases, 2 runs (12 atoms): 61 to 90 s each on 8 vCPUs (AMD EPYC).", "r²SCAN relaxations and elastic bands of a clean wall in our DFT code, with starts or steps proposed by the learned potential PET-MAD and a rough term for long-range fields (132 atoms): 5,606 s on 16 vCPUs (AMD EPYC).", "r²SCAN elastic band in our DFT code, repeated with more images, with starts or steps proposed by the learned potential PET-MAD, 2 runs (132 atoms): 2,108 to 3,688 s each on 16 vCPUs (AMD EPYC).", "r²SCAN single points in our DFT code, with a search for lower electronic states (132 atoms): 1,040 s on 16 vCPUs (Intel Xeon).", "PBEsol relaxation of the unit cell in our DFT code, with starts or steps proposed by the learned potential PET-MAD, and its Berry phases, 2 runs (12 atoms): 62 to 88 s each on 8 vCPUs (AMD EPYC).", "PBEsol relaxations and elastic bands of a clean wall in our DFT code, with starts or steps proposed by the learned potential PET-MAD and a rough term for long-range fields (132 atoms): 4,945 s on 16 vCPUs (AMD EPYC).", "PBEsol single points in our DFT code, with a search for lower electronic states (132 atoms): 277 s on 16 vCPUs (AMD EPYC)."]}